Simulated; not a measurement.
{"material": "amorphous Zr₅₄La₄₆ oxide", "family": "amorphous high-κ oxides", "design": {"base": "Zr", "second": "La", "second_percent": 46, "third": null, "third_percent": 0, "fourth": null, "fourth_percent": 0, "nitrogen": 0}, "nominal_atomic_percent": {"La": 16.61, "O": 63.9, "Zr": 19.49}, "method": "One cell of this glass, which learned potentials quenched from the melt and DFT then relaxed. One cell's values scatter about the glass's. Springs kept the hot anions from pairing. So fast a quench leaves more disorder than a real glass has, and the composition may really crystallise or unmix. VASP then calculated the cells in r²SCAN+rVV10 at one k-point, without spin. A cell counts as relaxed if no force is over 0.15 eV/Å. A learned potential proposes how the ions follow a strain or a field, and directions in which it slides are pinned. That can leave one cell's modulus a fifth too high. The moduli are Voigt's averages, an upper bound. Neighbours are counted within 1.32 times the cation's usual distance to its three nearest anions, and their means are over the cations. The mean bond length averages each kind of bond's median. The formation energy is from the elements' crystals and molecules, whose runs had their own cutoff and k-meshes, with no correction. The electrons' responses are plain r²SCAN's. The spectrum is of independent electrons on a finer mesh, with the empty bands raised by HSE06's shift. Tauc's line is fitted where α is 30,000 to 200,000 per cm, and no gap is given where it ends well below the cells' lowest transitions. The index is at 633 nm, from ε∞ in a finite field, with that spectrum's dispersion.", "check_against_measurements": {"summary": "Against measurements on dense films and bulk glasses of oxides and oxynitrides, this method's mean error, and its root-mean-square error in a change, were: density 1% low and 5% (45 cases); Young's modulus 18% low and 21% (29 cases); index 1% high and 3% (34 cases); dielectric constant κ 3% low and 37% (76 cases); Tauc gap 13% low and 23% (31 cases, and 1 with no value). Over amorphous materials of all sorts, they were 1% high and 2% for 50 bond lengths, and 1% high and 13% for 53 coordination numbers. No formation energy or thermal conductivity was compared.", "properties": {"density": {"bar": "met", "least_change_taken_as_resolved": "12%"}, "Young's modulus": {"bar": "missed, with an error in a change of 21% (23% among films), against a bar of 11% and 64% for predicting no change", "least_change_taken_as_resolved": "26%"}, "refractive index": {"bar": "missed, with an error in a change of 4.1% among films, against a bar of 3.5% and 19% for predicting no change", "least_change_taken_as_resolved": "7%"}, "dielectric constant κ": {"bar": "missed, with an error in a change of 37% (45% among films), against a bar of 15% and 90% for predicting no change", "least_change_taken_as_resolved": "57%"}, "Tauc gap": {"bar": "missed, with an error in a change of 23%, against a bar of 9% and 39% for predicting no change", "least_change_taken_as_resolved": "26%"}, "mean bond length": {"bar": "missed, with an error in a change of 2.7% among films, against a bar of 2% and 22% for predicting no change", "least_change_taken_as_resolved": "4%"}, "mean coordination number": {"bar": "missed, with an error in a change of 13% (15% among films), against a bar of 10% and 69% for predicting no change", "least_change_taken_as_resolved": "17%"}}}, "known_limit": "In the comparison with measurements, five of nine films with much La or Zr had a calculated κ of 1.6 to 1.8 times the measured one, though two of LaLuO₃ had a third too little. So a rise in κ that comes from adding either may not be real.", "atoms_in_the_cell": {"La": 16, "O": 62, "Zr": 19}, "density_g_per_cm3": 5.878, "youngs_modulus_gpa": 112.239, "mean_coordination": 6.486, "mean_bond_length_angstrom": 2.294, "formation_energy_ev_per_atom": -3.743, "static_dielectric_constant": 25.492, "refractive_index": 2.117, "tauc_gap_ev": 5.267, "bulk_modulus_gpa": 99.009, "shear_modulus_gpa": 42.805, "electronic_dielectric_constant": 4.339, "hse06_gap_between_levels_at_gamma_ev": 5.178, "failures": [], "structure_from_the_learned_potential": {"cubic_cell_side_angstrom": 11.207, "positions_angstrom": {"La": [[3.551, 8.992, 10.4], [9.649, 0.511, 1.144], [7.373, 9.894, 9.781], [5.59, 3.866, 6.703], [4.353, 0.257, 4.418], [5.601, 8.299, 6.673], [1.618, 6.637, 1.431], [7.387, 2.776, 10.207], [1.304, 3.022, 2.592], [5.217, 3.963, 1.766], [3.328, 4.276, 9.511], [7.644, 5.867, 4.576], [2.018, 9.04, 5.709], [10.706, 0.678, 4.815], [11.13, 4.082, 10.215], [0.479, 0.368, 8.545]], "O": [[9.837, 6.756, 4.016], [6.535, 10.236, 5.459], [9.481, 2.784, 0.124], [6.009, 4.047, 4.073], [1.476, 4.79, 8.167], [8.606, 1.593, 5.476], [1.704, 5.241, 3.591], [5.979, 7.433, 0.833], [7.401, 2.882, 1.806], [8.647, 10.45, 7.632], [6.24, 4.674, 10.945], [2.287, 8.23, 8.244], [1.209, 0.922, 1.083], [9.335, 9.556, 4.683], [7.663, 2.229, 7.904], [11.159, 4.607, 1.408], [5.646, 8.209, 9.068], [4.161, 6.044, 2.749], [10.983, 4.456, 5.957], [7.518, 0.58, 0.008], [5.963, 11.147, 8.213], [8.622, 9.292, 1.989], [4.996, 1.922, 0.062], [10.922, 2.049, 7.168], [3.862, 10.356, 6.566], [2.232, 10.635, 3.922], [11.061, 10.439, 2.701], [5.462, 10.118, 11.106], [3.212, 8.572, 1.634], [8.706, 3.791, 3.945], [6.899, 7.831, 3.315], [3.286, 4.044, 5.797], [7.894, 7.803, 6.457], [10.373, 2.142, 2.727], [2.941, 0.007, 9.584], [8.43, 7.844, 10.616], [10.066, 10.344, 10.369], [5.093, 5.37, 8.519], [11.133, 7.515, 6.293], [2.893, 3.462, 0.754], [1.036, 7.94, 3.467], [9.381, 4.06, 8.825], [5.897, 1.668, 5.639], [1.253, 2.241, 4.741], [10.352, 7.493, 1.314], [2.307, 1.419, 7.18], [0.13, 10.33, 6.551], [1.147, 9.064, 0.288], [4.051, 8.089, 4.538], [5.258, 1.719, 2.872], [5.336, 6.125, 5.741], [10.467, 8.171, 8.566], [8.163, 5.59, 1.95], [7.701, 0.467, 2.936], [7.802, 4.603, 6.469], [3.538, 0.064, 1.336], [5.533, 10.06, 2.803], [3.737, 6.427, 10.68], [4.518, 2.547, 8.446], [2.114, 6.572, 5.932], [1.497, 2.323, 9.828], [0.592, 6.562, 10.175]], "Zr": [[7.956, 7.424, 1.321], [0.314, 6.048, 4.856], [7.191, 2.37, 3.889], [9.253, 3.839, 1.991], [9.234, 3.369, 6.992], [4.853, 8.006, 2.632], [2.88, 1.494, 11.19], [7.448, 9.837, 3.703], [1.517, 3.166, 6.479], [7.301, 0.56, 6.776], [10.556, 8.384, 10.605], [0.94, 6.869, 8.098], [1.834, 10.284, 1.964], [10.362, 8.546, 3.088], [4.027, 0.642, 8.012], [5.654, 6.44, 10.122], [9.554, 8.833, 6.745], [5.795, 0.41, 1.215], [3.6, 5.841, 4.76]]}}, "structure_relaxed_by_dft": {"cubic_cell_side_angstrom": 11.181, "positions_angstrom": {"La": [[3.534, 8.95, 10.355], [9.642, 0.503, 1.107], [7.352, 9.862, 9.77], [5.58, 3.869, 6.71], [4.353, 0.233, 4.423], [5.568, 8.263, 6.673], [1.64, 6.592, 1.404], [7.296, 2.723, 10.177], [1.289, 3.018, 2.573], [5.205, 3.964, 1.766], [3.352, 4.306, 9.517], [7.619, 5.852, 4.56], [2.022, 9.018, 5.702], [10.709, 0.678, 4.784], [11.097, 4.062, 10.171], [0.476, 0.338, 8.549]], "O": [[9.808, 6.736, 3.984], [6.511, 10.226, 5.451], [9.436, 2.77, 0.098], [5.981, 4.04, 4.072], [1.494, 4.763, 8.149], [8.594, 1.577, 5.459], [1.699, 5.218, 3.569], [5.966, 7.404, 0.828], [7.37, 2.853, 1.804], [8.625, 10.411, 7.635], [6.176, 4.638, 10.891], [2.266, 8.22, 8.234], [1.194, 0.903, 1.049], [9.331, 9.535, 4.668], [7.675, 2.235, 7.894], [11.121, 4.597, 1.4], [5.621, 8.216, 9.046], [4.142, 6.029, 2.721], [10.943, 4.484, 5.969], [7.496, 0.561, 0.011], [5.975, 11.144, 8.233], [8.599, 9.285, 1.97], [4.995, 1.915, 0.076], [10.914, 2.066, 7.207], [3.863, 10.302, 6.59], [2.196, 10.65, 3.93], [11.025, 10.424, 2.685], [5.438, 10.074, 11.125], [3.208, 8.571, 1.617], [8.69, 3.778, 3.93], [6.892, 7.811, 3.292], [3.291, 4.053, 5.798], [7.867, 7.788, 6.412], [10.332, 2.132, 2.711], [2.942, 0.008, 9.57], [8.394, 7.777, 10.562], [10.06, 10.292, 10.315], [5.082, 5.419, 8.478], [11.124, 7.529, 6.241], [2.884, 3.471, 0.768], [1.044, 7.936, 3.424], [9.364, 4.143, 8.786], [5.864, 1.661, 5.664], [1.226, 2.285, 4.737], [10.297, 7.453, 1.297], [2.349, 1.433, 7.145], [0.138, 10.311, 6.557], [1.138, 9.018, 0.28], [4.042, 8.061, 4.523], [5.226, 1.732, 2.888], [5.336, 6.111, 5.72], [10.428, 8.091, 8.521], [8.096, 5.55, 1.926], [7.647, 0.461, 2.93], [7.773, 4.593, 6.446], [3.532, 0.101, 1.386], [5.517, 10.023, 2.812], [3.745, 6.427, 10.674], [4.545, 2.554, 8.496], [2.106, 6.552, 5.928], [1.509, 2.321, 9.808], [0.61, 6.521, 10.145]], "Zr": [[7.956, 7.397, 1.315], [0.308, 6.038, 4.827], [7.165, 2.364, 3.89], [9.219, 3.824, 1.968], [9.227, 3.394, 6.984], [4.849, 7.986, 2.597], [2.88, 1.495, 11.164], [7.439, 9.804, 3.706], [1.523, 3.166, 6.497], [7.301, 0.562, 6.772], [10.538, 8.318, 10.556], [0.945, 6.83, 8.041], [1.833, 10.255, 1.964], [10.339, 8.528, 3.058], [4.039, 0.652, 8.002], [5.677, 6.442, 10.098], [9.535, 8.809, 6.729], [5.783, 0.404, 1.242], [3.602, 5.834, 4.743]]}}, "run_times": ["melt and quench on the learned potential PET-MAD-S 1.6 (with VASP's single points, to correct its pressure), 6 runs (97 atoms): 7,122 to 10,322 s each on 4 vCPUs (AMD EPYC).", "r²SCAN+rVV10 relaxation in VASP, 6 runs (97 atoms): 378 to 1,257 s each on 16 vCPUs (AMD EPYC, Intel Xeon).", "r²SCAN response to a field in VASP, 4 runs (97 atoms): 1,916 to 4,504 s each on 16 vCPUs (AMD EPYC, Intel Xeon).", "r²SCAN+rVV10 force constants in VASP, 4 runs (97 atoms): 685 to 1,933 s each on 16 vCPUs (AMD EPYC, Intel Xeon).", "r²SCAN+rVV10 elastic constants in VASP, 6 runs (97 atoms): 959 to 2,558 s each on 16 vCPUs (AMD EPYC, Intel Xeon).", "HSE06 levels in VASP, 4 runs (97 atoms): 338 to 555 s each on 16 vCPUs (AMD EPYC, Intel Xeon).", "r²SCAN optical spectrum in VASP, 4 runs (97 atoms): 772 to 1,890 s each on 16 vCPUs (AMD EPYC, Intel Xeon)."]}